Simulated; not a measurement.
{"formula": "NaYbSiO4", "space_group": "Pnma", "property": "Bader charges", "method": {"name": "r²SCAN, with Bader's analysis of the density", "program": "our DFT code", "known_error": "In our tests on over 100 crystals, our DFT code's and VASP's mean charges of an element differed by 0.01 e in the median, and by about 0.3 e at most, in perchlorates, where our DFT code's match a calculation with all the electrons."}, "notes": ["A Bader charge is not an oxidation state: in a salt it's usually smaller, and in an alloy it also counts how the atoms share the space.", "Our own script averages the atoms' charges, and gives any maximum of the density on a bond between two like atoms of a non-metal or metalloid to those atoms.", "The values leave out spin–orbit coupling.", "The remaining notes are on the crystal's structure and ground state.", "r²SCAN binds trivalent Yb too weakly, by about 0.6 eV for each Yb atom beyond its usual error, and divalent YbCl₂ by 0.4, in our tests against measurement. It also puts Yb's filled 4f levels too high, which narrows the gap of a compound of divalent Yb or closes it.", "Beside the open 4f shell of trivalent Ce, Eu or Yb, the gap in r²SCAN usually opens at the 4f levels, and was 4 to 8 times too narrow in our tests on five oxides.", "With spin–orbit coupling a gap in r²SCAN is usually too narrow, so it needn't be nearer the real one than the gap without.", "r²SCAN can choose the wrong magnetic order, or give one to a crystal that really has none."], "caution": "The crystal's structure or ground state is in some doubt; see the notes after the results.", "values": {"mean_charges_e": {"Na": 0.88, "Yb": 2.23, "Si": 3.3, "O": -1.6}, "mean_basin_volumes_Å3": {"Na": 8.1, "Yb": 12.8, "Si": 2.8, "O": 16.3}}, "structure": {"cell": {"a": 11.03, "b": 6.342, "c": 5.085}, "sites": [["Na", "4a", 0, 0, 0], ["Yb", "4c", 0.2206, 0.25, 0.4992], ["Si", "4c", 0.4006, 0.25, 0.9401], ["O", "4c", 0.0395, 0.25, 0.6655], ["O", "4c", 0.3877, 0.25, 0.2554], ["O", "8d", 0.1714, 0.5501, 0.2984]], "relaxed_in": "r²SCAN", "starting_structure": "a calculated one from the Materials Project"}, "ground_state": {"method": "r²SCAN", "program": "our DFT code", "energy_above_hull_meV_per_atom": 0, "magnetic_order": "ferromagnetic", "kind_of_order_is_decided_in_this_method": false}, "notes_on_the_results": {"notes": ["The remaining notes are on the crystal's structure and ground state.", "Learned potentials relaxed some other structures of this formula and put them higher, and DFT didn't calculate them, so one may still be lower.", "The magnetic order is undecided, since the lowest states are too close to rank with confidence.", "The gap depends on the order: in r²SCAN and on the same k-points, another state, with opposed spins and no net moment, has a gap that is 0.15 eV wider."]}, "run_times": {"this_property": ["Our DFT code, r²SCAN single point with Bader charges (28 atoms, 128 k-points, spin-polarised): 1.7 min on 16 vCPUs (AMD EPYC)."]}}